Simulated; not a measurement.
{"formula": "Sc2Zr3NbN6", "space_group": "C2/m", "property": "optical response and colour of a metal", "method": {"name": "r²SCAN", "program": "dft", "known_error": "In our tests on 21 metals, its reflectance near 633 nm missed the measured one by 4 percentage points in the median, but by 19 to 28 in copper, TiN and AuAl₂, and in an earlier test by 38 in VN."}, "notes": ["The spectrum is that of independent particles, without local fields or spin–orbit coupling. The free electrons' damping isn't calculated, but taken as 0.1 eV. The transitions between bands are smeared by 0.1 eV, and their lifetimes, which would smooth peaks and dips, are left out.", "A reflectance is a flat surface's at normal incidence, and the colour is that of its mirror reflection in daylight. They and ε are means over polarisations. The film is free-standing and has that mean ε, and the sunlight is AM1.5G. The sphere is far smaller than the wavelength, and a value for a range is a mean over photon energy.", "The lowest plasmon is taken as the first energy at which ε₁ rises through zero with an ε₂ under 2, or under 5 if that zero is sharp. The strongest peak of energy loss can lie far higher."], "values": {"unscreened_plasma_energy_of_free_electrons_eV": 5.28, "least_unscreened_plasma_energy_over_polarisations_eV": 4.01, "polarisation_of_plasmon_and_onset": "in the direction in which the crystal conducts best", "lowest_plasmon_eV": 2.9, "interband_onset_eV": null, "width_of_clear_window_above_plasmon_eV": 0.3, "reflectance_percent": {"450 nm": 52, "550 nm": 80, "633 nm": 84, "650 nm": 85}, "permittivity_at_633_nm": {"ε1": -12, "ε2": 4.3}, "interband_ε2": {"0.5 eV": 9.8, "0.75 eV": 64, "1 eV": 74, "1.25 eV": 22, "1.5 eV": 10, "2 eV": 3.7, "3 eV": 1.2, "5 eV": 6.5}, "plasmonic_quality_−ε1/ε2_at_633_nm": 2.9, "colour_CIELAB": {"L*": 91, "a*": -6, "b*": 24, "C*": 25}, "sunlight_absorbed_by_an_opaque_piece_percent": 24, "daylight_through_a_10_nm_film_percent": 63, "width_of_hyperbolic_range_eV": 0.25, "absorption_of_a_small_sphere_in_water_um2_per_um3": {"400 to 700 nm": 53, "700 to 1350 nm": 2.1}, "mean_interband_ε2_from_800_to_2500_nm": 43}, "structure": {"cell": {"a": 5.55, "b": 9.614, "c": 5.516, "beta": 109.63}, "sites": [["Sc", "4g", 0, 0.1666, 0], ["Zr", "2c", 0, 0, 0.5], ["Zr", "4h", 0, 0.3323, 0.5], ["Nb", "2b", 0, 0.5, 0], ["N", "4i", 0.2457, 0, 0.2519], ["N", "8j", 0.2506, 0.3315, 0.2455]], "relaxed_in": "r²SCAN", "starting_structure": "a calculated one from the Alexandria database"}, "ground_state": {"method": "r²SCAN", "program": "dft", "energy_above_hull_meV_per_atom": 54, "magnetic_order": "none"}, "notes_on_the_results": {"notes": ["The free electrons' plasma energy is 5.28 eV (6.8 at 40° from c, 4.6 along b and 4.0 at 20° from a). The plasmon is given for light polarised in the direction in which the crystal conducts best. With the transitions between bands, the lowest plasmon lies at 2.90 eV, where that polarisation's ε₁ rises through zero and ε₂, with the free electrons' part, is 1.1.", "Up to 8 eV, the mean ε₂ of the transitions between bands has a local peak of 107 at 0.9 eV. For light polarised in the direction in which the crystal conducts best, the ε₂ of the transitions between bands is already over 1 at 0.3 eV, the lowest energy that is looked at, so no onset is given. But it falls under 1 higher up. Counting only energies below 5 eV, it stays there longest from 2.65 eV, and that stretch ends at 3.20 eV. It stays under 1 from the plasmon up to 3.20 eV, which is a clear window of 0.30 eV.", "At 633 nm, depending on the polarisation, the reflectance runs from 82 to 86%, a contrast of 4 points.", "Between 0.5 and 5 eV, a small sphere of it in water absorbs with its most prominent peak at 2.60 eV, where its cross-section for each volume is 135 μm² per μm³ and ε is −3.4 + 1.8i for the polarisation that absorbs most. The sphere's plasmon needs ε₁ near −3.5 and a small ε₂.", "From 0.54 eV to 0.79 eV the crystal is hyperbolic: ε₁ is negative for one polarisation and positive for another, and in both larger in size than ε₂. The loss matters least at 0.59 eV, where ε is −110 + 47i at 38° from c and 35 + 15i at 18° from a. Its lower end is set by the positive ε₁, and just beyond it ε is 12 + 16i at 18° from a. Its upper end is set by the positive ε₁, and just beyond it ε is 110 + 117i at 22° from a."]}, "run_times": {"this_property": ["r²SCAN single point with independent-particle optics (12 atoms, 8×8×8 k-mesh, 130 bands, k·p interpolation between the k-points): 41 s on 16 vCPUs (AMD EPYC)."]}}